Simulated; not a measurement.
{"formula": "NiRhF4", "space_group": "P-1", "property": "electronic permittivity and Born charges", "method": {"name": "HSE06 perturbation theory, with the ions held, on the structure from r²SCAN+U (U = 2.4 eV on Ni), in its magnetic order", "program": "dft", "known_error": "In our tests of HSE06 on 15 magnetic insulators, beside four in which it gave no value or didn't finish, the electronic permittivity was typically 6% from the measured one, and no crystal's mean error was much over 10%, except in two compounds of Eu, whose values were 20 and 51% too high."}, "notes": ["The indices and the reflectance, at normal incidence, hold well below the gap and above the vibrations, and the polarisability is by Clausius and Mossotti's relation. A single permittivity is a mean over directions, and the single index and the reflectance follow from the mean electronic permittivity. The principal indices are listed lowest first, and the birefringence is their spread.", "Tensors have x along a and y in the plane of a and b, and a Born tensor is that of the atom at its site's listed position, with a row for each direction of the field. An element's sites are numbered in the structure's order.", "The structure's stability wasn't tested in HSE06.", "The remaining notes are on the crystal's structure and ground state.", "In our tests on five chlorides and bromides, the gap in r²SCAN with a U was up to 1.5 eV too narrow. We have tested no fluoride, whose gap may be several eV too narrow.", "r²SCAN+U can choose the wrong magnetic order, or give one to a crystal that really has none."], "caution": "Some of these results are doubtful; see the notes after them.", "structure": {"cell": {"a": 4.379, "b": 5.163, "c": 6.696, "alpha": 75.42, "beta": 72.5, "gamma": 89.64}, "sites": [["Ni", "2i", 0.051, 0.3004, 0.3698], ["Rh", "2i", 0.3593, 0.1191, 0.865], ["F", "2i", 0.03, 0.8035, 0.8945], ["F", "2i", 0.1827, 0.376, 0.6098], ["F", "2i", 0.2941, 0.9647, 0.3862], ["F", "2i", 0.401, 0.5475, 0.1709]], "relaxed_in": "r²SCAN+U (U = 2.4 eV on Ni)", "starting_structure": "a calculated one from the Alexandria database"}, "values": {"electronic_permittivity": 3.37, "refractive_index": 1.84, "principal_refractive_indices": [1.711, 1.774, 2.01], "birefringence": 0.299, "reflectance_below_the_gap": 0.087, "electronic_polarisability_Å3_per_formula_unit": 7.34, "electronic_permittivity_tensor": [[3.5, -0.18, 0.4], [-0.18, 3.11, -0.32], [0.4, -0.32, 3.5]], "born_charges_e": [{"site": "Ni", "mean": 2.36, "tensor": [[1.97, -0.01, 0.06], [0.13, 2.57, -0.08], [-0.05, 0.02, 2.55]]}, {"site": "Rh", "mean": 2.37, "tensor": [[2.63, 0.09, -0.25], [0.12, 2.17, -0.14], [-0.25, -0.26, 2.29]]}, {"site": "F1", "mean": -1.12, "tensor": [[-1.54, -0.42, 0.54], [-0.27, -0.99, -0.49], [0.08, -0.39, -0.84]]}, {"site": "F2", "mean": -1.45, "tensor": [[-1.43, 0.6, -0.94], [0.46, -1.22, 0.37], [-0.86, 0.32, -1.7]]}, {"site": "F3", "mean": -1.11, "tensor": [[-0.79, 0.18, 0.38], [0.25, -0.98, -0.07], [0.69, -0.25, -1.55]]}, {"site": "F4", "mean": -1.05, "tensor": [[-0.84, -0.44, 0.21], [-0.68, -1.56, 0.41], [0.39, 0.56, -0.74]]}]}, "ground_state": {"method": "r²SCAN+U", "program": "dft", "energy_above_hull_meV_per_atom": 149, "magnetic_order": "antiferromagnetic", "kind_of_order_is_decided_in_this_method": false}, "notes_on_the_results": {"notes": ["Where the gap without exact exchange is narrow or closed, as it is here, HSE06's electronic permittivity can be far off.", "The remaining notes are on the crystal's structure and ground state.", "The crystal's relaxation began in space group C2/c with 12 atoms in the primitive cell, and didn't keep that symmetry.", "Against the structure on which the magnetic orders were first compared, the lowest one's relaxation strains the crystal by up to 8.1% and shifts atoms by up to 0.37 Å."]}, "run_times": {"this_property": ["HSE06 single point (24 atoms, 36 k-points, spin-polarised): 4.2 min on 16 vCPUs (Intel Xeon).", "HSE06 DFPT permittivity and Born charges with their ground state (24 atoms, 36 k-points, further k-points of its own for the field's response, spin-polarised): 9.9 min on 32 vCPUs (Intel Xeon).", "Together these used 6.4 vCPU-hours."]}}